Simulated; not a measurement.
{"formula": "Li2Ca2Si5O13", "space_group": "P-1", "property": "spin–orbit splittings at the band edges", "method": {"name": "r²SCAN with spin–orbit coupling", "program": "dft", "known_error": "In our tests on 11 semiconductors with no atom heavier than tellurium, r²SCAN's split-off energies were typically 5% under the measured ones (in Carrier and Wei, arXiv:cond-mat/0403409), while its gaps are usually too narrow, and its spin splittings have had only one test against measurement (Sakano et al., arXiv:1205.3005)."}, "notes": ["The bands, and so the gap, were made self-consistent with spin–orbit coupling, with no atom moved.", "The crystal has an inversion, which with time reversal keeps every level twofold, so no band's spins are split.", "Coordinates of k are in the reciprocal axes of the conventional cell.", "The remaining notes are on the crystal's structure and ground state.", "The gap in r²SCAN is typically 20 to 30% too narrow, by our tests."], "structure": {"cell": {"a": 7.506, "b": 7.746, "c": 10.197, "alpha": 83.34, "beta": 68.76, "gamma": 75.87}, "sites": [["Li", "2i", 0.1641, 0.406, 0.248], ["Li", "2i", 0.1808, 0.0759, 0.3646], ["Ca", "2i", 0.0237, 0.1678, 0.105], ["Ca", "2i", 0.4504, 0.8558, 0.8925], ["Si", "2i", 0.1481, 0.2289, 0.7631], ["Si", "2i", 0.2167, 0.6909, 0.5392], ["Si", "2i", 0.2636, 0.7665, 0.2353], ["Si", "2i", 0.3162, 0.4504, 0.9087], ["Si", "2i", 0.3661, 0.2997, 0.4601], ["O", "2i", 0.0267, 0.7629, 0.6691], ["O", "2i", 0.0737, 0.6917, 0.2434], ["O", "2i", 0.1588, 0.059, 0.8682], ["O", "2i", 0.1975, 0.3958, 0.8161], ["O", "2i", 0.2194, 0.8229, 0.3979], ["O", "2i", 0.2198, 0.4961, 0.4935], ["O", "2i", 0.2534, 0.661, 0.9262], ["O", "2i", 0.2786, 0.3283, 0.0515], ["O", "2i", 0.2941, 0.1768, 0.6034], ["O", "2i", 0.2968, 0.9427, 0.1386], ["O", "2i", 0.3497, 0.2232, 0.3282], ["O", "2i", 0.413, 0.6847, 0.5698], ["O", "2i", 0.4478, 0.6, 0.1885]], "relaxed_in": "r²SCAN", "starting_structure": "a calculated one from the Materials Project"}, "values": {"r²SCAN_gap_without_the_coupling_eV": 5.58, "r²SCAN_gap_with_the_coupling_eV": 5.58, "valence_top_at": "zone-boundary point k = (0, 0, 0.5)", "conduction_bottom_at": "Γ", "valence_spin_splitting_meV": 0, "valence_spin_splitting_coefficient_α_eV_Å": 0, "conduction_spin_splitting_meV": 0, "conduction_spin_splitting_coefficient_α_eV_Å": 0}, "ground_state": {"method": "r²SCAN", "program": "dft", "energy_above_hull_meV_per_atom": 5, "magnetic_order": "none"}, "notes_on_the_results": {"notes": ["Without the coupling, neither edge is a threefold level that lies clear of the other bands, so no split-off energy is given."]}, "run_times": {"this_property": ["r²SCAN+SOC single point with band energies (44 atoms, 18 k-points, with a search for the band edges over many further k-points): 49 s on 16 vCPUs (AMD EPYC)."]}}